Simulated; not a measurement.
{"formula": "Sr2SiTe2Se2", "space_group": "P2_1/m", "property": "large polarons", "method": {"name": "r²SCAN+rVV10, by Fröhlich's model and Feynman's solution of it, from the band masses, the Born charges and the vibrations at Γ, with the response to a field in r²SCAN", "program": "dft", "known_error": "In our tests on six simple semiconductors and halides, the electrons' coupling lay within 20% of the value that follows from measurements in five (listed by Devreese, arXiv:cond-mat/0004497) and was half of it in CuCl (whose measured phonon we took from memory), and holes, edges of d or f bands and compounds of Pb, Bi or Po weren't tested."}, "notes": ["Spin–orbit coupling is left out. Where an edge is made of the levels of Te or Se, other than s levels, it can change that carrier's mass severalfold, and the other values change with the mass.", "Masses are in electron masses, at the polar phonons' energy from each band edge, and α is the Fröhlich coupling. The model leaves out short-range forces, which can trap a carrier whatever its α.", "Here k is in the reciprocal vectors of the cell that is given.", "The remaining notes are on the crystal's structure and ground state.", "The gap in r²SCAN+rVV10 is typically 20 to 30% too narrow, by our tests."], "caution": "Some of these results are doubtful; see the notes after them.", "values": {"electron_frohlich_coupling": null, "electron_polaron_binding_meV": null, "electron_polaron_mass_m_e": null, "hole_frohlich_coupling": null, "hole_polaron_binding_meV": null, "hole_polaron_mass_m_e": null, "mean_longitudinal_polar_phonon_meV": null}, "structure": {"cell": {"a": 7.269, "b": 7.02, "c": 8.689, "beta": 107.37}, "sites": [["Sr", "2e", 0.2194, 0.25, 0.0527], ["Sr", "2e", 0.2267, 0.25, 0.5581], ["Si", "2e", 0.7797, 0.25, 0.6942], ["Te", "2e", 0.6016, 0.25, 0.9002], ["Te", "2e", 0.6013, 0.25, 0.4008], ["Se", "4f", 0.0119, 0.4998, 0.2525]], "relaxed_in": "r²SCAN+rVV10", "starting_structure": "a calculated one, made by putting other elements into a structure from the Materials Project or the Crystallography Open Database and relaxing it with the learned potential PET-OMat"}, "ground_state": {"method": "r²SCAN+rVV10", "program": "dft", "energy_above_hull_meV_per_atom": 0, "magnetic_order": "none"}, "notes_on_the_results": {"notes": ["A polar vibration is so soft that the coupling depends on small errors in the forces. The lowest polar one lies at 25 cm⁻¹, and its kinetic energy is 50% Te, 32% Sr and 19% Se. Adding (2.5 meV)² to the square of each vibration's energy changes the coupling by more than our limit of 8%.", "ε∞ is 6.07 and ε₀ is 19.1, and 1/ε∞ − 1/ε₀, as a mean over directions, is 0.106. The longitudinal polar modes that screen most lie between 4 and 48 meV. One mean stands for them only roughly. Of all this, only ε∞ counts as a value.", "Electrons, at the zone-boundary point k = (0.5, 0, 0): the conductivity mass is 0.43, and α uses ⟨√m⟩² = 0.57. Summed over the polar modes, α is 2.87, and with a mean phonon of 13 meV the length √(ħ/2mω) is 22.9 Å. The polaron is bound by 38.3 meV, and its mass is 0.97. With the band's anisotropy, the coupling is taken to add to the polaron's mass as α = 3.63 would in a round band. By direction and band, the masses run from about 0.18 to 1.6 or more, so one mass stands for them only roughly. None of these numbers for the electrons counts as a value, since they rest on that soft vibration.", "Holes, at Γ: the conductivity mass is 0.45, and α uses ⟨√m⟩² = 0.50. Summed over the polar modes, α is 2.45, and with a mean phonon of 14 meV the length √(ħ/2mω) is 23.8 Å. The polaron is bound by 34.3 meV, and its mass is 0.87. With the band's anisotropy, the coupling is taken to add to the polaron's mass as α = 3.13 would in a round band. By direction and band, the masses run from about 0.24 to 0.84 or more, so one mass stands for them only roughly. None of these numbers for the holes counts as a value, since they rest on that soft vibration.", "With so narrow a calculated gap, ε∞ and a light band's mass can be far off, and the polarons' values with them."]}, "run_times": {"this_property": ["r²SCAN+rVV10 finite-difference Γ-point phonons with their ground state (14 atoms, 36 k-points): 3.3 min on 16 vCPUs (Intel Xeon).", "r²SCAN DFPT permittivity and Born charges with their ground state (14 atoms, 36 k-points, 100-point k-mesh for the density and further k-points of its own for the field's response): 3.2 min on 16 vCPUs (Intel Xeon).", "r²SCAN+rVV10 single point with band energies, 2 runs (14 atoms, 24 k-points, bands at 105 k-points): 14 to 35 s each on 16 vCPUs.", "Together these used 2.0 vCPU-hours."]}}